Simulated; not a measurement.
{"formula": "Ca4SiN4", "space_group": "P2_1/c", "property": "point defect", "of": {"defect": "S on N's site", "site": ["N", "4e", 0.3984, 0.5306, 0.6047]}, "method": {"name": "r²SCAN supercell at one k-point, searched from several starting structures in PBEsol, relaxed in VASP, given its energies by single points in our DFT code, corrected for its size, and set against HSE06's band edges", "program": "VASP 6.6.1 for the supercells' structures, with our DFT code for their energies, our DFT code for the band edges and the permittivity, and pydefect 0.10.1 for the correction", "known_error": "Twenty donors' levels were 0.15 eV from measured ones on average, but the seven deeper than 0.1 eV were 0.4 off and the worst 1.4; formation energies were 0.5 eV off for Schottky and Frenkel pairs, nearly all in halides, and a like calculation of neutral oxygen vacancies was 0.8 eV off. All those tests but the oxygen vacancies' had VASP's energies for the supercells, and not our DFT code's. The cells weren't relaxed again in our DFT code, which would usually change the energies only slightly."}, "notes": ["The remaining notes are on the crystal's structure and ground state.", "The gap in r²SCAN is typically 20 to 30% too narrow, by our tests."], "caution": "Some of these results are doubtful; see the notes after them.", "structure": {"cell": {"a": 9.138, "b": 5.958, "c": 10.952, "beta": 116.29}, "sites": [["Ca", "4e", 0.0459, 0.0805, 0.3787], ["Ca", "4e", 0.149, 0.0776, 0.154], ["Ca", "4e", 0.3548, 0.6514, 0.2317], ["Ca", "4e", 0.4194, 0.244, 0.4563], ["Si", "4e", 0.233, 0.6464, 0.4516], ["N", "4e", 0.0941, 0.7458, 0.5114], ["N", "4e", 0.1626, 0.0684, 0.8256], ["N", "4e", 0.3001, 0.621, 0.8885], ["N", "4e", 0.3984, 0.5306, 0.6047]], "relaxed_in": "r²SCAN", "starting_structure": "a measured one from the Crystallography Open Database"}, "values": {"host_band_gap_eV": 2.46, "stable_charges": [1, 0], "further_charges_may_be_stable": true, "transition_levels": [{"charges": "+1/0", "above_valence_band_eV": 2.43, "below_conduction_band_eV": 0.03, "kind": "shallow donor"}], "formation_energy_with_fermi_level_at_valence_band_top_eV": {"+1": -0.2, "0": 2.23}, "formation_energy_with_fermi_level_in_mid_gap_eV": 1.03, "growth_for_these_energies": {"favours_the_defect": "most", "chemical_potentials_from_elements_at_0_K_eV": {"S": -4.67, "N": -2.18}, "in_equilibrium_with": ["solid Ca₅Si₂N₆ from the Materials Project", "solid Ca₂N from the Materials Project", "solid CaS from the Materials Project"]}}, "ground_state": {"method": "r²SCAN", "program": "our DFT code", "energy_above_hull_meV_per_atom": 0, "magnetic_order": "none"}, "notes_on_the_results": {"notes": ["Charges from +1 to −1 were calculated, in a supercell of 72 atoms whose images lie 10.9 Å apart. There, at one mean-value k-point, away from Γ, VASP relaxed eleven defect structures with PBEsol, and then, with r²SCAN, the best at each charge that the defect held. A relaxation stops, often at its first step in the second functional, once it is predicted to gain under 4 meV more in the first or 8 meV in the second, and that gain is counted. One that runs out of steps may have up to 50 meV left. The size correction (after Kumagai and Oba) uses a static permittivity of 13.2 to 17.7 by axis. Of three sites it is on the one that is lowest at a charge of +1, by 0.61 and 1.02 eV in PBEsol. Its other charges were started only there, and on another site its levels may differ. Of the four sites that N has, only three were calculated.", "Aligned by the mean electrostatic potential, HSE06's valence-band top lies 0.52 eV below r²SCAN's, and its conduction-band bottom 0.11 eV above r²SCAN's, whose gap is 1.84 eV with the supercell's settings. Unless it is said below, a deep level stays put while those edges move, so its depth changes by that edge's shift.", "The formation energies and levels are from single points in our DFT code with r²SCAN, at the same k-point, on the structures that VASP relaxed: the perfect cell's and the defect's at a charge of +1. The elements' energies are our DFT code's too, as the chemical potentials are. The structures, the spins, the orbitals that decide which states count and the band masses are VASP's. So are r²SCAN's own gap and band edges above.", "The level (+1/0) is shallow: no deeper state of its electron was found by a search that began in PBEsol, and a hydrogen-like model with a calculated band mass of 0.53 free-electron masses binds it by roughly 0.033 eV.", "At a charge of +1, it has 1 Si at 2.45 Å and 6 Ca at 2.57 to 3.47 Å, where N had 1 Si at 1.82 Å and 5 Ca at 2.42 to 2.64 Å, and lies 0.5 Å off the site.", "At a charge of −1 the extra electrons spread widely from each of the search's usual starting structures that settled in PBEsol, whose conduction band lies too low. So three distorted starting structures were relaxed again at a k-point where that band lies 0.34 eV higher. None gave a settled structure with those electrons localised in the gap. A DX centre isn't ruled out.", "N₂ is taken as no richer than at 1000 K and 1 bar, and all else is at 0 K. With the Fermi level less than 0.20 eV above the valence-band top its energy is below zero, so it would form until it had pushed the Fermi level back. The supercell's shape and volume were held, and the strain around this S reaches its images, so the formation energies may be too high or too low.", "Only the nearest neighbours are listed, so longer bonds may be left out. HSE06 often makes so wide a gap too narrow, by a few tenths of an eV or, in the widest, by over 2 eV, so levels may lie further from one edge or both than is given, and one just inside the true gap may be missed. The edges' error also passes into the formation energies of charged states, and of those with a shallow or localised carrier.", "The remaining notes are on the crystal's structure and ground state.", "Learned potentials relaxed some other structures of this formula and put them higher, and DFT didn't calculate them, so one may still be lower."]}, "run_times": {"this_property": ["Our DFT code, r²SCAN single point (36 atoms, 24 k-points): 13 s on 4 vCPUs (Intel Xeon 6975P-C).", "Our DFT code, HSE06 single point (36 atoms, 24 k-points): 2.1 min on 32 vCPUs (AMD EPYC).", "Our DFT code, r²SCAN single point with band energies (36 atoms, 50 k-points, bands at 4 k-points): 9 s on 16 vCPUs (AMD EPYC).", "Our DFT code, r²SCAN DFPT Γ-point phonons, permittivity and Born charges with their ground state (36 atoms, 36 k-points, further k-points of its own for the field's response): 1.9 min on 16 vCPUs (AMD EPYC).", "pydefect, finite-size charge corrections, 10 runs: 2 to 3 s each on 4 vCPUs (Intel Xeon), summing to 21 s.", "Our DFT code, r²SCAN single point, 2 runs (72 atoms, 1 k-point): 48 s and 53 s (charged cell) on 4 vCPUs (Intel Xeon).", "Its runs, timed or not, include those on the perfect crystal, and any on an element, but not those behind its hull of competing phases."]}}